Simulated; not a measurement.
{"formula": "NaGa(NH2)4", "space_group": "P2_1/c", "property": "band gap", "method": {"name": "HSE06, without phonons or spin–orbit coupling, but for the values that name the coupling", "program": "dft"}, "notes": ["HSE06's band edges were sought on its k-mesh, at points where the ground state's bands lie at or near their edges, and where its own levels pointed to a narrower gap. So a place that symmetry doesn't fix is usually taken from those bands, and is only rough.", "Coordinates of k are in the reciprocal axes of the conventional cell."], "caution": "The crystal's structure or ground state is in some doubt; see the notes after the results.", "structure": {"cell": {"a": 7.211, "b": 5.69, "c": 13.078, "beta": 94.91}, "sites": [["Na", "4e", 0.1888, 0.3241, 0.1725], ["Ga", "4e", 0.2776, 0.6597, 0.3568], ["N", "4e", 0.0834, 0.7581, 0.4402], ["N", "4e", 0.2294, 0.7456, 0.2154], ["N", "4e", 0.2508, 0.177, 0.8555], ["N", "4e", 0.5266, 0.7521, 0.403], ["H", "4e", 0.1117, 0.5757, 0.9657], ["H", "4e", 0.0967, 0.6602, 0.5056], ["H", "4e", 0.191, 0.2366, 0.918], ["H", "4e", 0.0984, 0.6931, 0.6962], ["H", "4e", 0.3181, 0.8692, 0.1918], ["H", "4e", 0.3718, 0.2681, 0.8535], ["H", "4e", 0.53, 0.5729, 0.92], ["H", "4e", 0.4361, 0.1734, 0.0283]], "relaxed_in": "r²SCAN+rVV10", "starting_structure": "a calculated one from the Materials Project"}, "values": {"band_gap_eV": 4.5, "gap_type": "indirect, but nearly direct", "valence_top_at": "near k = (0.12, 0.02, −0.43)", "conduction_bottom_at": "Γ", "least_direct_gap_eV": 4.52, "least_direct_gap_at": "Γ", "band_gap_with_spin_orbit_eV": 4.5}, "ground_state": {"method": "r²SCAN+rVV10", "program": "dft", "energy_above_hull_meV_per_atom": 1, "band_gap_eV": 3.42, "magnetic_order": "none"}, "notes_on_the_results": {"notes": ["At their nearest, the two edges' k-points lie 0.22 Å⁻¹ apart.", "Spin–orbit coupling doesn't change the gap in r²SCAN on this structure, and so is taken not to change HSE06's.", "The remaining notes are on the crystal's structure and ground state.", "The crystal's relaxation moved far from the starting structure."], "on_the_method": {"known_error": "In our tests on crystals other than halides to which it gave 4 to 6 eV, HSE06 missed 14 measured band gaps by 0.4 eV on average, nearly always too narrow, and 28 edges of absorption by as much, either way."}}, "run_times": {"this_property": ["HSE06 single point with band energies (56 atoms, 12 k-points, bands at 7 k-points): 49 s on 16 vCPUs (AMD EPYC).", "r²SCAN single point, 2 runs (56 atoms): 9 s (24 k-points) and 13 s (80 k-points) on 16 vCPUs (AMD EPYC).", "r²SCAN single point with band energies, 3 runs (56 atoms, 24 k-points): from 13 s (bands at 17 k-points) to 19 s (bands at 72 k-points) on 16 vCPUs (AMD EPYC), summing to 48 s.", "r²SCAN+SOC single point with band energies (56 atoms, 24 k-points, with a search for the band edges over many further k-points): 30 s on 16 vCPUs (AMD EPYC).", "Together these used 40 vCPU-minutes.", "Of these, the runs added for a study of the band edges with spin–orbit coupling (methods run: r²SCAN, r²SCAN+SOC) used 27 vCPU-minutes.", "A calculation may also rest on runs that weren't added for it."]}}